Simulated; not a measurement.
{"formula": "SrAg3Zn2", "space_group": "Cmcm", "property": "orbital make-up of the electronic states", "method": {"name": "r²SCAN, with Löwdin's projections of the states", "program": "our DFT code", "known_error": "In our tests on 61 crystals, our DFT code and VASP agreed within 0.05 eV on a centre and 1 point on a share nine times in ten, but another choice of orbitals often changes a share by 10 to 60% of itself, and typically moves a centre by 0.1 eV, or by 0.3 for an early metal's d and 0.7 for a metal's p."}, "notes": ["Our DFT code projects the states on free atoms' orbitals, made orthogonal by Löwdin's method, and our own script averages over energy, so counts and shares are approximate.", "A shell's centre is the mean energy of the middle 80% of its filled states, over all its element's atoms, and its marks are the means around their 10% and 90% points. Its count includes its share of the bonds, so a formally empty shell has one too.", "In our tests against measurement (in arXiv:1505.05245 and arXiv:2007.11150), r²SCAN put the d states of Zn and Cd 1.6 to 3.2 eV too high.", "Energies are from the Fermi level, and states are counted down to −12 eV, or −17 for Zn 3d. A shell may have gaps between its marks, so its centre is a mean and needn't be a level. Weight in a distant band can pull a mark far out, and the centre too.", "Densities of states are of both spins, and are converged to about 5%, except beside narrow peaks and in dips. Those at the Fermi level are averaged over about 0.1 eV, so beside a steep edge they take in its tail.", "The empty d shell of Sr is projected on for the shares, and not for the counts.", "The d shell of Sr is wide enough to take in part of the neighbours' states, so its weight at the Fermi level can be too high."], "caution": "Some of these results are doubtful; see the notes after them.", "structure": {"cell": {"a": 10.567, "b": 8.979, "c": 5.291}, "sites": [["Sr", "4c", 0, 0.1816, 0.25], ["Ag", "4c", 0, 0.5577, 0.25], ["Ag", "8g", 0.1916, 0.769, 0.25], ["Zn", "8e", 0.2785, 0, 0]], "relaxed_in": "r²SCAN", "starting_structure": "a calculated one from the Alexandria database"}, "values": {"filled_shells": {"Ag 4d": {"electrons_per_atom": 9.9, "centre_eV": -5.14, "lower_mark_eV": -6.2, "upper_mark_eV": -4.2}, "Zn 3d": {"electrons_per_atom": 10.0, "centre_eV": -7.56, "lower_mark_eV": -7.9, "upper_mark_eV": -6.8}}, "states_at_the_fermi_level_per_eV_per_atom": 0.38, "mean_states_per_eV_per_atom_in_ranges_from_the_fermi_level": {"−1.5 to 0 eV": 0.31, "−0.3 to 0 eV": 0.36, "0 to 0.3 eV": 0.41, "0 to 1.5 eV": 0.4}, "shares_at_the_fermi_level_percent": {"Sr 4d": 28, "Ag 4d": 5, "Zn 3d": 1, "the rest": 66}, "states_at_the_fermi_level_per_eV_per_atom_of_its_element": {"Sr 4d": 0.65, "Ag 4d": 0.035, "Zn 3d": 0.007}}, "ground_state": {"method": "r²SCAN", "program": "our DFT code", "energy_above_hull_meV_per_atom": 10, "magnetic_order": "none"}, "notes_on_the_results": {"notes": ["Within 1.5 eV of the Fermi level the density of states, per eV and atom and averaged over about 0.1 eV, is highest (0.48) at +0.75 eV. Within 1.5 eV of the Fermi level it is lowest (0.22) at −0.60 eV.", "The rest of the states lies in shells that aren't named, such as most elements' outer s, or in no orbital, as between the atoms. At the Fermi level it is so large that the named shells are a poor description. Most metals' empty p shells aren't projected on, so their neighbours' counts and shares take in part of that weight."]}, "run_times": {"this_property": ["Our DFT code, r²SCAN single point with density of states, 2 runs (12 atoms, 175 k-points, 1,300-point k-mesh for the density of states): 34 s each on 16 vCPUs (AMD EPYC).", "Of these, the runs added for the analysis of the shells (methods run: r²SCAN) used 9.1 vCPU-minutes.", "Of these, the runs added for the analysis of the Fermi level (methods run: r²SCAN) used 9.1 vCPU-minutes.", "A calculation may also rest on runs that weren't added for it."]}}